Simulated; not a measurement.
{"formula": "ZnGa2S4", "space_group": "I-4", "property": "cell", "units": {"volume": "Å³ per atom", "a": "Å", "c": "Å"}, "notes": ["A calculated cell leaves out zero-point and thermal expansion, unless its method names them.", "The starting structure is a calculated one from the Materials Project, with 7 atoms in the primitive cell.", "A method without structure_from relaxed the crystal itself. Its time sums all of its runs on this crystal, with any search of magnetic orders. A method with structure_from starts from that ground state, whose runs its time leaves out, and so does one with relaxed_again_from, which then relaxes the crystal by its own method. Runs on elements and free atoms, which many crystals share, are mostly left out too. Machines differ, so like runs' times can differ severalfold. K-points are counted before symmetry."], "calculated": {"the local density approximation": [{"method": "LDA", "program": "our DFT code", "values": {"volume": 19.67, "a": 5.189, "c": 10.225}, "vCPU_hours": 0.028, "longest_run": "Our DFT code, LDA single point with band energies (7 atoms, 75 k-points, bands at 80 k-points): 7 s on 4 vCPUs (AMD EPYC)"}], "GGAs": [{"method": "AM05", "program": "VASP 6.6.1", "values": {"volume": 20.8, "a": 5.296, "c": 10.382}}, {"method": "BLYP", "program": "our DFT code", "values": {"volume": 23.05, "a": 5.489, "c": 10.709}, "vCPU_hours": 0.031, "longest_run": "Our DFT code, BLYP single point with band energies (7 atoms, 75 k-points, bands at 80 k-points): 8 s on 4 vCPUs (AMD EPYC)"}, {"method": "PBE", "program": "VASP 6.6.1", "values": {"volume": 21.64, "a": 5.369, "c": 10.511}}, {"method": "PBE", "program": "our DFT code", "values": {"volume": 21.64, "a": 5.371, "c": 10.505}, "vCPU_hours": 0.033, "longest_run": "Our DFT code, PBE single point with band energies (7 atoms, 75 k-points, bands at 80 k-points): 8 s on 4 vCPUs (AMD EPYC)"}, {"method": "PBEsol", "program": "our DFT code", "values": {"volume": 20.41, "a": 5.258, "c": 10.336}, "vCPU_hours": 0.027, "longest_run": "Our DFT code, PBEsol single point with band energies (7 atoms, 75 k-points, bands at 80 k-points): 7 s on 4 vCPUs (AMD EPYC)"}, {"method": "PBEsol", "program": "VASP 6.6.1", "values": {"volume": 20.43, "a": 5.261, "c": 10.334}}, {"method": "revPBE", "program": "our DFT code", "values": {"volume": 22.42, "a": 5.441, "c": 10.605}, "vCPU_hours": 0.029, "longest_run": "Our DFT code, revPBE single point with band energies (7 atoms, 75 k-points, bands at 80 k-points): 7 s on 4 vCPUs (AMD EPYC)"}, {"method": "RPBE", "program": "our DFT code", "values": {"volume": 22.71, "a": 5.466, "c": 10.641}, "vCPU_hours": 0.03, "longest_run": "Our DFT code, RPBE single point with band energies (7 atoms, 75 k-points, bands at 80 k-points): 8 s on 4 vCPUs (AMD EPYC)"}], "GGAs with dispersion forces": [{"method": "BEEF-vdW", "program": "VASP 6.6.1", "values": {"volume": 21.9, "a": 5.393, "c": 10.542}}, {"method": "optB86b-vdW", "program": "VASP 6.6.1", "values": {"volume": 20.81, "a": 5.293, "c": 10.401}}, {"method": "optB88-vdW", "program": "VASP 6.6.1", "values": {"volume": 21.17, "a": 5.324, "c": 10.457}}, {"method": "PBE+D3", "program": "our DFT code", "values": {"volume": 20.54, "a": 5.268, "c": 10.362}, "vCPU_hours": 0.031, "longest_run": "Our DFT code, PBE+D3 single point with band energies (7 atoms, 75 k-points, bands at 80 k-points): 7 s on 4 vCPUs (AMD EPYC)"}, {"method": "rev-vdW-DF2", "program": "VASP 6.6.1", "values": {"volume": 20.89, "a": 5.299, "c": 10.413}}, {"method": "revPBE+D3", "program": "our DFT code", "values": {"volume": 20.11, "a": 5.228, "c": 10.298}, "vCPU_hours": 0.029, "longest_run": "Our DFT code, revPBE+D3 single point with band energies (7 atoms, 75 k-points, bands at 80 k-points): 7 s on 4 vCPUs (AMD EPYC)"}, {"method": "rVV10", "program": "VASP 6.6.1", "values": {"volume": 21.4, "a": 5.342, "c": 10.497}}, {"method": "vdW-DF-cx", "program": "VASP 6.6.1", "values": {"volume": 20.49, "a": 5.264, "c": 10.352}}, {"method": "vdW-DF2", "program": "VASP 6.6.1", "values": {"volume": 22.98, "a": 5.477, "c": 10.728}}, {"method": "vdW-DF3-opt2", "program": "VASP 6.6.1", "values": {"volume": 20.73, "a": 5.284, "c": 10.392}}], "meta-GGAs": [{"method": "LAK", "program": "VASP 6.6.1", "values": {"volume": 21.74, "a": 5.38, "c": 10.518}}, {"method": "MS2", "program": "VASP 6.6.1", "values": {"volume": 20.94, "a": 5.309, "c": 10.401}}, {"method": "OFR2", "program": "VASP 6.6.1", "values": {"volume": 20.49, "a": 5.268, "c": 10.34}}, {"method": "revTPSS", "program": "VASP 6.6.1", "values": {"volume": 21.01, "a": 5.316, "c": 10.406}}, {"method": "r²SCAN", "program": "our DFT code", "values": {"volume": 20.95, "a": 5.311, "c": 10.399}, "vCPU_hours": 0.058, "longest_run": "Our DFT code, r²SCAN single point with band energies (7 atoms, 75 k-points, bands at 80 k-points): 12 s on 4 vCPUs (AMD EPYC)"}, {"method": "r²SCAN", "program": "VASP 6.6.1", "values": {"volume": 20.96, "a": 5.312, "c": 10.397}}, {"method": "r²SCAN", "program": "ABINIT 10.8.3", "values": {"volume": 20.96, "a": 5.313, "c": 10.394}}, {"method": "r²SCAN+D3", "program": "our DFT code", "values": {"volume": 20.53, "a": 5.275, "c": 10.331}, "vCPU_hours": 0.036, "longest_run": "Our DFT code, r²SCAN+D3 single point with band energies (7 atoms, 75 k-points, bands at 80 k-points): 10 s on 4 vCPUs (AMD EPYC)"}, {"method": "r²SCAN+D4", "program": "our DFT code", "values": {"volume": 20.6, "a": 5.281, "c": 10.339}, "vCPU_hours": 0.033, "longest_run": "Our DFT code, r²SCAN+D4 single point with band energies (7 atoms, 75 k-points, bands at 80 k-points): 9 s on 4 vCPUs (AMD EPYC)"}, {"method": "r²SCAN+rVV10", "program": "our DFT code", "values": {"volume": 20.57, "a": 5.276, "c": 10.345}, "vCPU_hours": 0.087, "longest_run": "Our DFT code, r²SCAN+rVV10 relaxation (7 atoms, 75 k-points, 5 steps): 28 s on 4 vCPUs (Intel Xeon)"}, {"method": "r²SCAN-L", "program": "VASP 6.6.1", "values": {"volume": 20.97, "a": 5.313, "c": 10.402}}, {"method": "SCAN", "program": "VASP 6.6.1", "values": {"volume": 20.8, "a": 5.299, "c": 10.372}}], "hybrid functionals": [{"method": "B3LYP", "program": "our DFT code", "values": {"volume": 22.32, "a": 5.431, "c": 10.593}, "vCPU_hours": 0.28, "longest_run": "Our DFT code, B3LYP single point with band energies (7 atoms, 75 k-points, bands at 3 k-points): 25 s on 16 vCPUs (AMD EPYC)"}, {"method": "HSE06", "program": "our DFT code", "values": {"volume": 21.27, "a": 5.348, "c": 10.415}, "vCPU_hours": 0.35, "longest_run": "Our DFT code, HSE06 relaxation (7 atoms, 32 k-points, 5 steps): 43 s on 16 vCPUs (AMD EPYC)"}, {"method": "HSE06", "program": "VASP 6.6.1", "values": {"volume": 21.27, "a": 5.343, "c": 10.428}}, {"method": "HSE06+D3", "program": "our DFT code", "values": {"volume": 20.18, "a": 5.246, "c": 10.263}, "vCPU_hours": 0.23, "longest_run": "Our DFT code, r²SCAN+rVV10 relaxation (7 atoms, 75 k-points, 5 steps): 28 s on 4 vCPUs (Intel Xeon)"}, {"method": "HSEsol", "program": "our DFT code", "values": {"volume": 20.44, "a": 5.27, "c": 10.302}, "vCPU_hours": 0.96, "longest_run": "Our DFT code, HSEsol relaxation (7 atoms, 32 k-points, 4 steps): 3.1 min on 16 vCPUs (Intel Xeon)"}, {"method": "PBE0", "program": "our DFT code", "values": {"volume": 21.2, "a": 5.341, "c": 10.405}, "vCPU_hours": 0.49, "longest_run": "Our DFT code, PBE0 single point with band energies (7 atoms, 75 k-points, bands at 2 k-points): 70 s on 16 vCPUs (Intel Xeon)"}, {"method": "r²SCAN0", "program": "our DFT code", "values": {"volume": 20.87, "a": 5.311, "c": 10.356}, "vCPU_hours": 0.36, "longest_run": "Our DFT code, r²SCAN0 relaxation (7 atoms, 32 k-points, 4 steps): 43 s on 16 vCPUs (Intel Xeon)"}, {"method": "r²SCANh", "program": "our DFT code", "values": {"volume": 20.92, "a": 5.311, "c": 10.385}, "vCPU_hours": 0.27, "longest_run": "Our DFT code, r²SCANh single point with band energies (7 atoms, 75 k-points, bands at 3 k-points): 32 s on 16 vCPUs (AMD EPYC)"}]}}